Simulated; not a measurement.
{"formula": "Rb2Cu2PaSe4", "space_group": "C2/m", "property": "magnetic ordering temperature, exchange couplings and magnons", "method": {"name": "r²SCAN+rVV10 fit to collinear orders' energies, with a classical Monte Carlo", "program": "The DFT code and UppASD 6.0.2", "known_error": "Our tests had too few crystals with such spins to give its error."}, "notes": ["These values belong to the calculated collinear order, which may well not be the real one, and another order would have others.", "The couplings are from the energies of collinear orders, with the relaxed crystal held. 14 runs were made, in cells of up to 36 atoms. The k-meshes have 24 to 48 points.", "The Curie–Weiss temperature is much rougher than an ordering temperature, and can have the wrong sign where couplings compete.", "With the same couplings, quantum spins S would have mean-field and Curie–Weiss temperatures (S + 1)/S times as large as these classical ones.", "The remaining notes are on the crystal's structure and ground state.", "Few compounds of Pa have been made, so a missing competing phase is likelier than usual.", "A partly filled 5f shell has several states in r²SCAN, and a calculation can end in one that is up to 0.1 eV per atom above the lowest, with another gap and another ranking of the magnetic orders.", "r²SCAN puts the filled 5f levels of protactinium too high and the empty ones too low, so the real gap may be much wider than r²SCAN's.", "With spin–orbit coupling a gap in r²SCAN+rVV10 is usually too narrow, so it needn't be nearer the real one than the gap without.", "r²SCAN+rVV10 can choose the wrong magnetic order, or give one to a crystal that really has none."], "caution": "Some of these results are doubtful; see the notes after them.", "structure": {"cell": {"a": 14.985, "b": 4.135, "c": 8.034, "beta": 109.11}, "sites": [["Rb", "4i", 0.1376, 0, 0.5619], ["Cu", "4i", 0.3192, 0, 0.0118], ["Pa", "2a", 0, 0, 0], ["Se", "4i", 0.1997, 0, 0.1703], ["Se", "4i", 0.4779, 0, 0.2339]], "relaxed_in": "r²SCAN+rVV10", "starting_structure": "a calculated one from the Alexandria database"}, "values": {"neel_temperature_K": null}, "ground_state": {"method": "r²SCAN+rVV10", "program": "dft", "energy_above_hull_meV_per_atom": 0, "magnetic_order": "antiferromagnetic"}, "notes_on_the_results": {"notes": ["Those differ slightly, which adds to the error of any difference between the runs, and can by itself fail a check.", "The fit is too poor for any of the figures below to be given as a value. Such a misfit comes from couplings of more than two spins, from orbitals that are filled differently in different orders, or from longer couplings than could be fitted.", "They are fitted to E = −Σ J e·e over pairs of unit vectors, so a positive J favours parallel spins. There are 4 couplings, out to 8.3 Å, which take in those of longer bonds. Of the couplings, 2 are too small to tell from none, and taken as none. The fit misses the energies by 0.89 meV per spin, where those energies span 4.5 meV per spin. The spins are Pa 1.0 μB, by the orders' net moments. Spin–orbit coupling is left out, and the functional describes the f moments of Pa badly, so what follows may be far from the truth.", "The chief couplings in meV, each with the first atom's number of such neighbours and how their spins lie: Pa–Pa −1.61 (2 at 4.13 Å, opposed), +0.61 (4 at 7.77 Å, half opposed).", "All of one atom's couplings add up to: Pa +3.21 meV. In such a sum each counts as positive where it favours this order. In the model, parallel spins lie 2.0 meV per spin above this order, with the structure held.", "Cooled in UppASD, the model ends in a spiral or canted state, 0.11 meV per spin below this order. That gain is 6.7% of the cooled state's energy. In that state the Pa–Pa pairs at 7.77 Å that are opposed in this order have a mean cosine of +0.22, and the Pa–Pa pairs at 7.77 Å that are parallel in this order have a mean cosine of +0.17. The gain is under twice what the fit misses its own energies by, so it doesn't show which state is really lower.", "In a classical Monte Carlo (UppASD) the cooled state orders at 2.5 K, against 13 K in mean field. That state isn't the collinear order that was calculated. In one direction its order has next to no stiffness, since its layers or chains are hardly coupled or since couplings cancel, and a lone layer or chain of such spins never quite orders. So the Monte Carlo's figure is only an estimate: the temperature at which the order spreads across the finite sample that was simulated, or across one of its layers. Whether and where the real crystal orders would depend on its anisotropy and on quantum fluctuations, which are left out. The Curie–Weiss temperature is −3.0 K for these classical spins.", "The remaining notes are on the crystal's structure and ground state.", "The ground state's moments on protactinium are the spins alone, without the orbital moments that spin–orbit coupling brings. The real moments on protactinium, and their order, may be quite different, or they may vanish.", "Against the structure on which the magnetic orders were first compared, the lowest one's relaxation strains the crystal by up to 2.4%.", "The ground state's band edges weren't searched for again with spin–orbit coupling, so its gap with that may be too wide."]}, "run_times": {"this_property": ["r²SCAN+rVV10 single point, 13 runs (spin-polarised): from 17 s (18 atoms, 48 k-points) to 2.7 min (36 atoms, 24 k-points) on 16 vCPUs, summing to 12 min.", "r²SCAN+rVV10 single point (18 atoms, 48 k-points, spin-polarised): 1.9 min on 16 vCPUs (Intel Xeon).", "UppASD, classical Heisenberg Monte Carlo temperature scan with the model's ground state (2 spins and 6 couplings per cell, supercells of some thousands of spins): 73 s on 16 vCPUs (AMD EPYC).", "Together these used 4.1 vCPU-hours."]}}